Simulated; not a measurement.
{"formula": "Mo2MnB2", "space_group": "P4/mbm", "property": "surface energy and work function", "of": {"face": "(1 0 0)", "terminations": ["Mn, with B at 0.65 Å beneath it as cut", "B, with Mo at 0.38 Å beneath it as cut"]}, "method": {"name": "r²SCAN on a slab", "program": "dft", "known_error": "In our r²SCAN tests on four faces of Fe and Ni, work functions were 0.25 to 1.0 eV too low, and Fe's mean surface energy matched measurement; other magnets' are untested."}, "notes": ["Those differ slightly, which adds to the error of any difference between the runs, and can by itself fail a check.", "The slab was started in the crystal's magnetic order, and no other was tried at the face.", "The surface stress is rough: in our test on one face of a metal, it went from 0.8 to 1.9 N/m with the mesh and the thickness.", "The moments are sizes, for each element's outermost atoms, however deep those lie. Each is within a sphere whose radius is about 0.4 of its atom's shortest bond, so a change in that bond at the face changes the value by that alone.", "The slab's two sides differ, so its energy and stress are their means, and any pair of numbers is in the order of the terminations.", "The slab is bare and stoichiometric. A learned potential (PET-OMat) chose its cut and starting positions, from which r²SCAN relaxed it, with its middle held. A reconstruction may have been missed, and no other thickness was tried.", "The remaining notes are on the crystal's structure and ground state.", "r²SCAN can give a metal moments that are too large, or that the real one lacks, and can choose the wrong order."], "caution": "The crystal's structure or ground state is in some doubt; see the notes after the results.", "structure": {"cell": {"a": 5.81, "c": 3.158}, "sites": [["Mo", "4g", 0.1775, 0.6775, 0], ["Mn", "2b", 0, 0, 0.5], ["B", "4h", 0.3878, 0.8878, 0.5]], "relaxed_in": "r²SCAN", "starting_structure": "a calculated one from the Materials Project", "slab": {"atoms": 40, "thickness_A": 11.6, "surface_cell": {"a": 3.16, "b": 11.62, "gamma": 90.0}}}, "values": {"mean_surface_energy_J_per_m2": 3.18, "work_function_eV": [3.95, 4.43], "mean_tensile_surface_stress_averaged_over_directions_N_per_m": 2.8, "outer_atoms_move_out_from_slab_middle_A": [{"Mn": 0.12}, {"B": -0.25}], "moment_within_spheres_of_topmost_atoms_μB": [{"Mn": 4.0}, {"Mn": 2.41}], "their_moment_within_spheres_in_the_crystal_μB": [{"Mn": 2.75}, {"Mn": 2.75}]}, "ground_state": {"method": "r²SCAN", "program": "dft", "energy_above_hull_meV_per_atom": 0, "magnetic_order": "antiferromagnetic"}, "notes_on_the_results": {"notes": ["The cut breaks 21.8 Mo–B (2.34 Å), 21.8 Mo–Mn (2.66 Å), 16.4 Mo–Mo (2.92 to 3.02 Å), 10.9 Mn–B (2.34 to 2.35 Å) and 5.5 B–B (1.84 Å) bonds per nm², for the two new faces together.", "Another cut of this face gives 3.17 J/m².", "The remaining notes are on the crystal's structure and ground state.", "Learned potentials relaxed some other structures of this formula and put them higher, and DFT didn't calculate them, so one may still be lower.", "In its magnetic order, a distortion strains the crystal by up to 0.2%, which is averaged out in the structure that is given."]}, "run_times": {"this_property": ["The learned potential PET-OMat, first guess at the structure, which DFT may not use (20 atoms): 11 s on 4 vCPUs (AMD EPYC).", "The learned potential PET-OMat, screening and relaxations of candidate slabs, 4 runs: from 62 s (at most 96 atoms, 1 face) to 3.0 min (at most 96 atoms, 6 faces) on 16 vCPUs, summing to 8.1 min.", "r²SCAN relaxation in a fixed cell, 5 runs (spin-polarised, cell with vacuum): from 95 s (40 atoms, 60 k-points, 5 steps) to 5.6 min (100 atoms, 16 k-points, 6 steps) on 16 vCPUs (AMD EPYC), summing to 16 min.", "r²SCAN single point, 8 runs (spin-polarised): from 44 s (20 atoms, 1,008 k-points) to 3.5 min (80 atoms, 63 k-points, cell with vacuum) on 16 vCPUs (AMD EPYC), summing to 17 min.", "r²SCAN single point (40 atoms, 90 k-points, spin-polarised, cell with vacuum): 6.7 min on 16 vCPUs (AMD EPYC).", "Together these used 13 vCPU-hours.", "These runs were for 5 cuts of its faces together."]}}